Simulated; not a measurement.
{"property": "capture of carriers at a defect's level", "host": "diamond", "formula": "C", "space_group": "Fd-3m", "defect": "Mg on a site of C next to an interstitial H", "symbol": "Mg_C–H_i", "level": "(0/-1)", "series": ["Capture at the levels of Mg_C–H_i in diamond", "Capture at the (0/-1) level of Mg_C in diamond, alone and with a neighbouring defect", "Capture at the (0/-1) level of H_i in diamond, alone and with a neighbouring defect"], "method": "Every value is calculated by DFT, and not measured, in our plane-wave PAW DFT code. Each is under its method's name: the screened hybrid HSE06; DD-r²SCAN, which is r²SCAN with a share of 1/ε∞ = 0.173 of unscreened exact exchange; the middle-range hybrid HISS; or plain r²SCAN, whose gap is too narrow. The cell has 216 sites, on r²SCAN's lattice, with a shifted 2×2×2 k-mesh and smooth cutoffs centred on 480 eV (HSE06 and HISS) and 510 eV (DD-r²SCAN and r²SCAN). Each charge's start came from a search of many sites, shapes and spins in r²SCAN and HSE06, on an earlier build. HSE06 relaxed those starts. To find two states that a downhill path joins, one charge's structure is then given the other charge and relaxed. Each method relaxed both states at those spins, and followed each along the line through the minima, with closed shells kept unpolarised. Lower electronic states were searched for at both minima's structures, and not at the other points. The points take a looser SCF tolerance than the default, which moved a test's energy by under 0.2 meV. Where the carrier leaves its orbital on the defect, the difference of the two curves is extended as a straight line. Levels have Kumagai and Oba's correction (Phys. Rev. B 89, 195205), and count from that method's own band edges. Cross-sections follow Alkauskas, Yan and Van de Walle (Phys. Rev. B 90, 075202), on each method's anharmonic curves. All take HSE06's electron–phonon coupling with the bands within 26 meV of the edge, uncorrected for the cell's charge, and a point charge's Sommerfeld factor at HSE06's harmonic mean mass. That analysis is by our own code. There is no spin–orbit coupling, dispersion term, vibrational entropy or narrowing of the gap by vibrations.", "lab_check": {"result": "This kind missed most of the marks that were set before it was compared with measurements. Only its levels passed. The figures are HSE06's, mostly for Si, Ge and GaN, and no gate oxide or silicon nitride was checked.", "levels": "Passed in HSE06 and DD-r²SCAN, and missed in the other two. 55 of 57 were found, and missed by 0.13 eV on average (10% of the gap), and by up to 0.67. DD-r²SCAN's missed by 0.13, HISS's by 0.18 and r²SCAN's by 0.28. Differences within a host missed by 0.14 eV, which is 90% of their mean size, though those over 0.2 eV had the right sign in 93% of pairs. The only three in oxides (Ga₂O₃ and ZnO) were all about 0.4 eV too shallow (34 to 71% of their depth). HSE06's gaps of GaN and AlN are 8% too narrow, and the other hybrids' 5 to 16% too wide. Oxides' gaps may be further off.", "relaxation_energies": "Missed. 20 were too large by 0.17 eV on average (53% of the measured mean), as an offset and not a factor, and the other hybrids' were larger still. In GaN about 0.07 eV of that comes from how the measured ones are defined. Changes within a host were good to 28%, and those over 0.1 eV had the right sign in 96% of pairs. Ten phonon energies were 37% too low, largely as they leave out the ions beyond the cell.", "light": "Missed. All 16 energies were too low, by 0.45 eV on average (17%; DD-r²SCAN's missed by 12% and HISS's by 11%) and by up to 1.3 in ZnO, though changes over 0.2 eV within a host all had the right sign. Ten widths in GaN were within 11% on average, but their order was unreliable.", "cross_sections": "Missed badly. 30 of 44 got a value. The 16 that release under three times their relaxation energy were off by a median factor of 10, and by up to 10⁵. The other 14 were off by a median factor of about 6,000, and by up to 10¹⁰ or more, nearly all too low, as were all 7 at attractive centres.", "barriers": "Missed. The cross-sections' own had a value for only 11, which missed by 0.02 eV on average, or as much as their size. Of the 16 classical barriers on the curves, 8 were under 0.1 eV, and the rest were 0.12 to 2.3 eV. So a high barrier or a small cross-section here doesn't show that the real capture is slow."}, "known_error": "A random sample, of 69 levels of 25 defects, was repeated in HSE06 in a cell about twice as large, at one k-point. In gaps over 2 eV the levels moved by 0.3% of the gap on average, the relaxation energies by 1.5% of their mean and the barriers by 5% of theirs. In narrower gaps those were 1.3%, 7% and 27%, the last mostly in a few cases. Cross-sections typically moved under twofold, but at worst by over 10⁵ (in Ge). By the later, fuller set of those repeats, about one in nine distances between the minima, and one in seven Huang–Rhys factors, moved by 10% or more. Searching 26 crossings in all coordinates changed their barriers by about 20% of their mean, and lowered 5 by over 0.1 eV. In a small cell, VASP's HSE06 repeated 172 sums of the two relaxation energies to 0.3% of their mean in the wider gaps, and to 0.5% in the narrower. In one more it ended in another electronic state, and was 55% higher. A barrier that rests on an extended curve is rough. Searching 61 defects again, with three times the random moves, found a lower state at 7 of their 183 stable charges (4%).", "definitions": "Q is the mass-weighted distance along the straight line from the higher charge's minimum (x = 0) to the lower's (x = 1). A charge's relaxation energy is its energy at the other's structure above its own minimum. Its phonon energy is from the cell's curvature along Q about that minimum, and its Huang–Rhys factor counts the phonons in its relaxation. A barrier on the curves is the least classical energy at which the two states meet, with the carrier at its band's edge. Tunnelling or a crossing off the line can make a real activation energy far lower, and a repulsive centre's field adds to it. Marcus's is (released − λ)²/4λ, for the mean relaxation energy λ, where the two are within twofold. A capture is inverted if it releases more than the final charge's relaxation energy. Light's energies are vertical ones, between the level and that band's edge. They're given where they lie in the gap and both charges keep the carrier on the defect, and don't show that it glows. A width is at half height, for a Gaussian. It takes one vibration along the line for all those in the cell, and so is narrower than they would give wherever soft and stiff ones both take part. A cross-section is for direct capture by many phonons alone, into one final structure, and is the coefficient over √(3kT/m), with the density-of-states mass. It leaves out capture through excited or hydrogen-like states, other vibrations, Auger capture and light, so a real one can be far larger. The carrier is taken to be in its band, though many oxides trap holes by themselves. A host's atom between the sites, with an empty site beside it, has sometimes just swung aside by about 1 Å, with its bonds whole. A small v is a vacancy.", "notes_with_values_in_HSE06_unless_they_name_another_method": ["Some of these results are doubtful; see the notes after them."], "band_gap_eV": {"HSE06": 5.3, "DD-r²SCAN": 5.59, "HISS": 6.02, "r²SCAN": 4.36}, "level_above_valence_band_eV": {"HSE06": 2.03, "DD-r²SCAN": 2.18, "HISS": 2.33, "r²SCAN": 1.66}, "distance_between_the_minima_u½Å": {"HSE06": 0.38, "DD-r²SCAN": 0.55, "HISS": 0.52, "r²SCAN": 0.32}, "longest_move_of_an_atom_Å": {"HSE06": 0.07, "DD-r²SCAN": 0.22, "HISS": 0.14, "r²SCAN": 0.1}, "states": [{"charge": 0, "net_spin_μB": 1, "structure_in_HSE06": "One H lies between the sites, with 1 C at 1.03 Å. One Mg lies 0.79 Å from a 4-fold site of C, with 1 H at 1.56 Å and 10 C at 1.79 to 2.50 Å. Those two atoms are 1.56 Å apart.", "relaxation_energy_eV": {"HSE06": 0.12, "DD-r²SCAN": 0.18, "HISS": 0.22, "r²SCAN": 0.08}, "phonon_energy_meV": {"HSE06": 87, "DD-r²SCAN": 75, "HISS": 83, "r²SCAN": 90}, "Huang_Rhys_factor": {"HSE06": 1.4, "DD-r²SCAN": 2.4, "HISS": 2.7, "r²SCAN": 0.93}}, {"charge": -1, "net_spin_μB": 0, "structure_in_HSE06": "One H lies between the sites, with 1 C at 1.03 Å. One Mg lies 0.78 Å from a 4-fold site of C, with 1 H at 1.55 Å and 10 C at 1.78 to 2.50 Å. Those two atoms are 1.55 Å apart.", "relaxation_energy_eV": {"HSE06": 0.16, "DD-r²SCAN": 0.2, "HISS": 0.23, "r²SCAN": 0.1}, "phonon_energy_meV": {"HSE06": 98, "DD-r²SCAN": 77, "HISS": 86, "r²SCAN": 91}, "Huang_Rhys_factor": {"HSE06": 1.6, "DD-r²SCAN": 2.6, "HISS": 2.7, "r²SCAN": 1.1}}], "electron_capture": {"reaction": "Mg_C–H_i(0) + e⁻ → Mg_C–H_i(-1)", "centre": "neutral", "energy_released_eV": {"HSE06": 3.27, "DD-r²SCAN": 3.41, "HISS": 3.69, "r²SCAN": 2.7}, "barrier_rests_on_an_extended_curve_in": "HSE06", "barrier_on_the_curves_eV": {"HSE06": "over 2.5", "DD-r²SCAN": "over 2.5", "HISS": "over 2.5", "r²SCAN": "over 2.5"}, "Marcus's_barrier_eV": {"HSE06": "over 2.5", "DD-r²SCAN": "over 2.5", "HISS": "over 2.5", "r²SCAN": "over 2.5"}, "emitted_light_eV": {"HSE06": 3.11, "DD-r²SCAN": 3.21, "HISS": 3.46, "r²SCAN": 2.6}, "its_width_at_0_K_eV": {"HSE06": 0.3, "DD-r²SCAN": 0.28, "HISS": 0.32, "r²SCAN": 0.23}, "absorbed_light_that_frees_the_carrier_eV": {"HSE06": 3.39, "DD-r²SCAN": 3.59, "HISS": 3.92, "r²SCAN": 2.79}, "doubts_on_the_cross_section": "In HSE06 the capture releases over three times its relaxation energy, where one vibration gives far too little, and other routes usually take over.", "direct_multiphonon_cross_section_at_300_K_cm²": {"HSE06": "under 1e-24", "r²SCAN": "under 1e-24"}, "in_HSE06": {"coupling_eV_per_u½Å": 0.057, "coupling_taken_at": "Mg_C–H_i(-1)", "Sommerfeld_factor_at_300_K": 1.0}}, "hole_capture": {"reaction": "Mg_C–H_i(-1) + h⁺ → Mg_C–H_i(0)", "centre": "attractive", "energy_released_eV": {"HSE06": 2.03, "DD-r²SCAN": 2.18, "HISS": 2.33, "r²SCAN": 1.66}, "barrier_rests_on_an_extended_curve_in": "HSE06, DD-r²SCAN, HISS and r²SCAN", "barrier_on_the_curves_eV": {"HSE06": "over 2.5", "DD-r²SCAN": "over 2.5", "HISS": "over 2.5", "r²SCAN": "over 2.5"}, "Marcus's_barrier_eV": {"HSE06": "over 2.5", "DD-r²SCAN": "over 2.5", "HISS": "over 2.5", "r²SCAN": "over 2.5"}, "emitted_light_eV": {"HSE06": 1.91, "DD-r²SCAN": 1.99, "HISS": 2.1, "r²SCAN": 1.57}, "its_width_at_0_K_eV": {"HSE06": 0.19, "DD-r²SCAN": 0.24, "HISS": 0.31, "r²SCAN": 0.17}, "absorbed_light_that_frees_the_carrier_eV": {"HSE06": 2.18, "DD-r²SCAN": 2.37, "HISS": 2.56, "r²SCAN": 1.75}, "doubts_on_the_cross_section": "In HSE06 the capture releases over three times its relaxation energy, where one vibration gives far too little, and other routes usually take over. An attractive centre often captures much faster through its hydrogen-like states.", "direct_multiphonon_cross_section_at_300_K_cm²": {"HSE06": "under 1e-24", "r²SCAN": "under 1e-24"}, "in_HSE06": {"coupling_eV_per_u½Å": 0.11, "coupling_taken_at": "Mg_C–H_i(0)", "Sommerfeld_factor_at_300_K": 16.0}}, "agreement_between_methods": {"the_level_lies": {"in the gap's lower half": "HSE06, DD-r²SCAN, HISS and r²SCAN"}, "the_lower_barrier_on_the_curves_is": {"neither, within 0.05 eV or both too high": "HSE06, DD-r²SCAN, HISS and r²SCAN"}, "the_electron's_capture_is": {"inverted": "HSE06, DD-r²SCAN, HISS and r²SCAN"}, "the_hole's_capture_is": {"inverted": "HSE06, DD-r²SCAN, HISS and r²SCAN"}, "range_of_λ_among_the_hybrids_as_percent_of_its_mean": 47}, "atoms_in_HSE06": {"orbital_that_takes_the_carrier": "By Löwdin's projections at x = 0.5 and one k-point, which can make like atoms differ, it has 47% on C4 (mostly p) and 17% on C2 (mostly p), and 7% on the half of the atoms that is furthest from the defect.", "bonds_and_near_distances_that_change_most_Å_from_0_to_-1": ["C4–Mg1 1.814 → 1.781", "C12–C10 1.548 → 1.521", "C11–C9 1.542 → 1.519", "C7–Mg1 1.993 → 2.012", "H1–Mg1 1.564 → 1.550", "C8–Mg1 2.345 → 2.331"], "columns": "atom | place at x = 0, in Å from the defect's middle | move to x = 1, in Å | moments at x = 0 and 1, in μB", "nearest_atoms": ["Mg1 | 0.37 -0.35 0.59 | -0.01 -0.02 -0.01 | 0.07 0.00", "H1 | -0.37 0.35 -0.59 | -0.01 0.01 0.02 | 0.01 0.00", "C1 | -1.06 1.05 -0.91 | 0.00 0.00 0.00 | 0.00 0.00", "C2 | -1.21 -0.98 1.16 | -0.01 -0.01 -0.01 | 0.09 0.00", "C3 | 0.96 -0.96 -1.00 | 0.00 -0.01 -0.01 | 0.02 0.00", "C4 | 1.02 1.23 1.20 | -0.04 -0.03 -0.05 | 0.40 0.00", "C5 | -1.89 0.08 -1.72 | 0.00 0.00 0.00 | 0.00 0.00", "C6 | -0.09 1.88 -1.73 | 0.00 0.00 0.01 | 0.00 0.00", "C7 | 1.76 0.12 1.94 | -0.01 0.02 -0.01 | 0.03 0.00", "C8 | 0.80 -2.62 0.98 | 0.00 0.00 0.00 | 0.00 0.00", "C9 | -0.08 1.89 1.91 | 0.02 0.01 0.00 | 0.03 0.00", "C10 | 1.73 1.89 0.09 | 0.01 0.01 0.02 | 0.04 0.00", "C11 | 0.81 2.78 2.81 | -0.01 0.00 0.00 | 0.04 0.00", "C12 | 2.63 2.78 0.99 | 0.00 0.01 -0.01 | 0.04 0.00"]}, "curves_in_HSE06": {"columns": "x | Q in u½Å | the cell's energy in eV above its own minimum, of Mg_C–H_i(0) | of Mg_C–H_i(-1). Brackets mark a point that the curve leaves out, as one charge's electrons are changing their state there or before it, and a dash one that wasn't obtained.", "points": ["-4.53 | -1.72 | 2.593 | (3.779)", "-3.29 | -1.25 | 1.390 | 2.450", "-2.13 | -0.81 | 0.595 | 1.397", "-1.04 | -0.39 | 0.143 | 0.627", "0.00 | 0.00 | 0.000 | 0.158", "0.25 | 0.09 | 0.008 | 0.090", "0.50 | 0.19 | 0.032 | 0.040", "0.75 | 0.28 | 0.071 | 0.010", "1.00 | 0.38 | 0.120 | 0.000", "1.93 | 0.73 | (0.330) | 0.147", "2.87 | 1.09 | – | 0.611", "3.80 | 1.44 | – | 1.409", "4.77 | 1.81 | – | 2.607"]}, "host_crystal": {"primitive_cell_Å": ["0.0000 1.7799 -1.7799", "-1.7799 -1.7799 0.0000", "0.0000 1.7799 1.7799"], "supercell_matrix": [[-3, 0, 3], [-3, 0, -3], [-3, -6, -3]], "nearest_image_Å": 10.7, "means_over_directions_in_r²SCAN": {"optical_permittivity": 5.78, "static_permittivity": 5.78}, "masses_of_one_band_and_valley_in_HSE06": {"electron": {"density_of_states": 0.48, "harmonic_mean": 0.37}, "hole": {"density_of_states": 0.61, "harmonic_mean": 0.33}}}, "notes_on_the_results": {"notes_with_values_in_HSE06_unless_they_name_another_method": ["In DD-r²SCAN and HISS an atom ended over 0.25 Å from its start, so the values are for another structure than HSE06's."]}, "run_times": ["HSE06 relaxation and search for lower electronic states in our DFT code, 3 runs (217 atoms): 29 to 65 s each on one H100.", "HSE06 in our DFT code: both charges' relaxations, the points of both curves, and the searches for lower electronic states (217 atoms): 225 s on one H100.", "HSE06 relaxation of the perfect supercell, and band edges in the primitive cell, in our DFT code (216 atoms): 11 s on one H200.", "HSE06 electron–phonon couplings with the band edges in our DFT code (217 atoms): 166 s on one H100.", "DD-r²SCAN in our DFT code: both charges' relaxations, the points of both curves, and the searches for lower electronic states (217 atoms): 315 s on one H100.", "DD-r²SCAN relaxation of the perfect supercell, and band edges in the primitive cell, in our DFT code (216 atoms): 16 s on one H200.", "HISS in our DFT code: both charges' relaxations, the points of both curves, and the searches for lower electronic states (217 atoms): 297 s on one H100.", "HISS relaxation of the perfect supercell, and band edges in the primitive cell, in our DFT code (216 atoms): 32 s on one H200.", "r²SCAN in our DFT code: both charges' relaxations, the points of both curves, and the searches for lower electronic states (217 atoms): 1,265 s on 32 vCPUs (Intel Xeon 6975P-C).", "r²SCAN relaxation of the perfect supercell, and band edges in the primitive cell, in our DFT code (216 atoms): 22 s on 32 vCPUs (AMD EPYC)."]}